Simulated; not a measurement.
{"material": "amorphous Zn₆₉In₂₀Ga₆Si₅ oxide", "nominal_atomic_percent": {"Ga": 2.75, "In": 9.17, "O": 54.13, "Si": 2.29, "Zn": 31.65}, "how_its_cells_were_made": "The learned potential PET-MAD-S 1.6 cooled 6 melts of about 100 atoms (starting temperature 2800 to 3300 K) at 61 to 190 K/ps, with its pressure corrected to DFT's, to 45% of their starting temperature, and then to 300 K in a few ps. VASP, in r²SCAN+rVV10 without spin, then relaxed each glass's atoms and volume at 0 K. Springs kept the hot anions from pairing. So fast a quench leaves more disorder than a real glass has, and the composition may really crystallise or unmix.", "cell": "Number 5 of 6. One cell's values scatter about the glass's.", "atoms_in_the_cell": {"Ga": 3, "In": 9, "O": 54, "Si": 2, "Zn": 32}, "structure": {"method": "A learned potential's quench, last relaxed in r²SCAN+rVV10 by our DFT code.", "cubic_cell_side_angstrom": 10.799, "positions_angstrom": {"Ga": [[3.64, 7.11, 1.73], [9.3, 8.7, 3.68], [0.17, 9.44, 1.47]], "In": [[7.7, 10.75, 1.15], [8.27, 1.1, 7.29], [10.45, 5.92, 6.22], [2.7, 9.27, 9.71], [7.38, 3.66, 5.69], [6.13, 5.0, 2.95], [2.28, 1.82, 9.22], [7.48, 6.99, 5.49], [0.22, 2.85, 5.84]], "O": [[9.26, 0.49, 10.49], [3.95, 0.38, 5.4], [9.09, 5.83, 9.58], [7.14, 8.86, 0.55], [6.74, 2.54, 7.37], [0.97, 6.29, 0.1], [10.64, 7.96, 2.63], [7.05, 5.92, 1.29], [3.84, 8.51, 0.56], [5.55, 3.32, 1.88], [2.56, 3.84, 9.13], [8.67, 3.05, 0.39], [10.55, 4.52, 4.52], [2.33, 3.27, 5.55], [8.02, 4.12, 3.67], [0.78, 1.0, 5.07], [9.02, 2.2, 5.65], [9.78, 10.48, 7.57], [3.15, 0.45, 10.59], [1.55, 0.01, 8.4], [9.36, 2.38, 8.69], [4.23, 1.79, 8.24], [10.67, 7.54, 7.7], [9.91, 4.98, 2.01], [4.81, 9.63, 8.84], [6.7, 10.67, 6.44], [2.74, 7.47, 8.6], [4.71, 7.88, 6.16], [0.41, 2.26, 10.61], [4.31, 4.86, 7.19], [1.76, 4.28, 2.27], [9.2, 10.09, 4.93], [0.23, 4.23, 7.4], [7.6, 8.04, 7.28], [1.78, 6.01, 5.89], [9.52, 7.43, 5.16], [5.81, 6.94, 9.19], [5.12, 7.13, 2.86], [3.45, 1.78, 2.8], [10.1, 2.49, 2.93], [6.35, 4.18, 9.71], [6.39, 1.02, 10.77], [6.21, 5.52, 5.01], [7.45, 8.34, 3.79], [1.74, 9.06, 5.64], [0.54, 9.07, 10.5], [6.79, 0.44, 2.99], [9.47, 10.23, 2.28], [5.64, 2.65, 4.92], [8.38, 5.26, 6.83], [3.98, 4.89, 3.84], [1.61, 10.05, 2.43], [3.89, 5.52, 0.75], [2.3, 6.98, 2.99]], "Si": [[9.59, 2.06, 10.28], [9.58, 4.01, 3.28]], "Zn": [[0.69, 6.19, 1.98], [0.82, 10.58, 6.56], [1.76, 7.66, 6.98], [1.99, 5.0, 4.16], [1.57, 8.59, 3.77], [5.57, 8.57, 10.33], [0.58, 3.06, 1.51], [3.61, 3.76, 2.1], [6.0, 9.13, 7.43], [10.54, 10.34, 9.31], [6.76, 7.79, 2.04], [4.28, 3.88, 5.49], [5.61, 5.63, 10.67], [5.24, 1.33, 6.5], [9.39, 8.8, 6.73], [8.64, 5.09, 0.52], [2.93, 0.36, 1.66], [3.69, 9.44, 5.79], [10.77, 7.05, 9.54], [9.29, 4.28, 8.4], [9.87, 0.83, 3.93], [5.2, 3.51, 8.37], [2.3, 4.54, 7.29], [4.45, 6.65, 4.67], [5.0, 0.63, 9.6], [5.44, 1.76, 3.16], [6.62, 2.88, 0.26], [7.59, 6.5, 8.58], [4.39, 6.69, 7.86], [2.37, 5.22, 10.35], [7.19, 10.34, 4.59], [2.64, 1.5, 4.56]]}}, "density": {"method": "The volume that VASP's r²SCAN+rVV10 gave after the learned potential's quench.", "known_error": "It was 4% from the measured density (root mean square) in 45 oxide glasses and dense films.", "g_per_cm3": 5.61}, "thermal_conductivity": {"method": "Calculated by the harmonic theory of Allen and Feldman, in r²SCAN+rVV10 without spin, by our plane-wave PAW DFT code. That relaxed the cell's atoms again at its volume, to 0.003 eV/Å, and found its force constants by perturbation theory, at 500 eV and Γ. They were interpolated to 4×4×4 wavevectors, with the long-ranged forces of the Born charges. A mode's diffusivity sums its couplings to the others by the heat flux, and we gave that sum's delta function a Gaussian's standard deviation of 0.94 meV, which is four spacings of the lower half of the modes. The modes have Bose–Einstein statistics, and the structure is frozen at every temperature. Anharmonicity, the long free paths of sound waves, any electrons' heat and a film's interfaces are left out.", "known_error": "It usually reads low, and it failed its check on films. For about 55 bulk oxide glasses at room temperature, it gave a median 0.8 of the measured value, and 0.65 to 1.1 for eight in ten. About a quarter of those were measured as diffusivities, which we multiplied by our own heat capacities. For 19 oxide and nitride films the median was 0.8 too, but that range was 0.5 to 1.6, and it predicted the changes between one laboratory's films no better than assuming none. In–Zn and In–Ga–Zn oxides read 0.45 to 0.75, and no oxide of Hf or Zr could be checked. Other temperatures are nearly unchecked, and the cold values can be much lower still, as Si₃N₄'s was at 100 K.", "at_300_k_w_per_m_k": 0.728, "along_x_y_and_z_at_300_k_w_per_m_k": [0.755, 0.731, 0.698], "by_temperature_w_per_m_k": {"100 K": 0.44, "150 K": 0.559, "200 K": 0.638, "250 K": 0.692, "300 K": 0.728, "400 K": 0.772, "500 K": 0.795, "600 K": 0.809}}, "dielectric_response": {"method": "Perturbation theory in r²SCAN+rVV10 by our DFT code, on a shifted 2×2×2 mesh, with the ions' part from the harmonic modes at Γ. One soft mode can dominate that part in a cell.", "known_error": "These weren't themselves checked against measurements. In 356 oxide cells both constants were a median 2% above those of a method in VASP, whose static constant erred by about 25% against measured oxides. That one was 1.6 to 1.8 times too high for five of nine films with much La or Zr, and only 0.4 to 0.6 of the four highest measured constants, those of Nb₂O₅, SrTa₂O₆, LaLuO₃ and a bismuth borate.", "electronic_dielectric_constant": 4.11, "static_dielectric_constant": 12.0, "mean_born_charges_e": {"Ga": 2.77, "In": 3.13, "O": -2.03, "Si": 3.19, "Zn": 2.08}}, "notes_on_the_results": {"remarks": ["1 of the 6 melts showed Bragg peaks at first, and ended amorphous only when cooled again, faster."]}, "run_times": ["r²SCAN+rVV10 relaxation, perturbation theory with a field and Allen–Feldman sums in our DFT code (100 atoms): 696 s on 16 vCPUs (AMD EPYC)."]}